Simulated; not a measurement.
{"step": "CH3CH(CH3)OH* → CH3CH(CH2)OH* + H*", "covered_by": "dmbd*, 2 in the cell, or 1.3 a nm²", "abbreviations": {"dmbd": "2,3-dimethylbutadiene, C6H10"}, "face": "Ru(0001)", "about": "Part of a network of reactions for the thermal atomic layer deposition of Ru on itself. The slab was cut from the crystal at rev-vdW-DF2's lattice (a = 2.711, c = 4.276 Å), and is 6.4 Å thick, with its lowest 50% of atoms held. In rev-vdW-DF2's tests of this slab with Cl, CO and an adatom, a finer k-mesh than the energies' moved an energy of adsorption by up to 0.01 eV (0.5%), a wider cell (where the site was the same) by 0.01 eV (0.6%), and more held layers by 0.07 eV (3.3%), where the percentages are of those energies' mean size.", "method": "Plane-wave PAW DFT in our DFT code. rev-vdW-DF2 made the structures and vibrations, from starts that learned potentials proposed, and r²SCAN+rVV10, optB88-vdW and RPBE are single points on those structures. optB88-vdW is close kin to rev-vdW-DF2, so their agreement shows little. RPBE has no dispersion, so it binds large fragments too weakly, to the slab and to each other. A star marks what is adsorbed. Energies are electronic, with no zero-point energy unless they say so. PET-MAD ran with D3 dispersion. The slab is Ru100, with its lowest 50 atoms held, in a cell of 1.59 nm² by 25 Å, with a dipole correction. Its k-mesh is 2×2 shifted for structures and 3×3 shifted for energies, which are extrapolated from a Gaussian smearing of 0.2 eV. Each energy had a search for lower electronic states. rev-vdW-DF2's also tested for a magnet, and the other methods have spin only where it found one. In a bond or a structure the slab's atoms are marked (s) and the layer's (l), and z is from the slab's highest atom under the layer alone. Atoms count as bonded within 1.22 times the sum of their covalent radii plus 0.1 Å, and hollows of different stacking aren't told apart. Wavenumbers are with the slab held still, so by the reduced mass the stretch of a bond to one of its atoms is too low, by up to about half where that atom is much the lighter. The layer is held still too, so the stretch of a heavy atom's bond to one of its light atoms can be several times too low. The layer's copies are spectators, and whatever the equation names is added to them. Every structure has that same count, which stay whole on the slab but are arranged anew, and its energy is taken against the layer alone, as its own search arranged it, which needn't be the lowest way. What is added can squeeze the spectators into the rest of a small cell, which can cost more than on a wide face at this coverage. Only a metal atom that is added, bare or in a complex, may bond to spectators, and not if one of its ligands is their like. Any other bond to one counts as another species, and so as another step. Whether such a layer would form, or last at a process's temperature, isn't tested here. Each reactant and product is at its lowest found, in a cell of its own with the whole layer.", "the_layer_alone_in_rev-vdW-DF2": {"copies_by_their_bonds": {"C to 1 Ru (×2); C to 2 Ru; C to 3 Ru; H to 1 Ru (×2)": 1, "C to 1 Ru (×3); C to 3 Ru": 1}}, "search": "The learned potential PET-MAD began 18 scans and 40 guesses with the bonds half made, tried tops in 64 further arrangements of the spectators, and refined the lowest. DFT tried 3 of its lowest paths, and a lower one may exist. Moves between sites, of the spectators too, are taken to be faster than the step.", "known_errors": ["Against 15 barriers of small molecules on Ru, Rh, Ir and NiAl, derived from measurements (three are those of functionals that match molecular beams, one of them RPBE), the mean absolute error was 0.41 eV (46% of the mean size) in rev-vdW-DF2, 0.50 (55%) in r²SCAN+rVV10, 0.35 (39%) in optB88-vdW and 0.16 (18%) in RPBE. On average rev-vdW-DF2 put the 7 from the gas 0.56 eV (77%) too low, the 5 splittings on the surface 0.29 eV (31%) too low and the 3 recombinations 0.28 eV (22%) too high. In rev-vdW-DF2, 29 differences between them of over 0.2 eV (0.87 on average) were 58% off, and 86% had the right sign. So rev-vdW-DF2 missed our pass mark (0.2 eV and 25%, with differences under 50% off and 85% right in sign). RPBE met it. Trends between faces are barely tested. No measured case had a halogen, a precursor or a large ligand, or was on Mo or a silicide.", "That check is of clean faces. Among spectators only two values were checked, water's binding among O on Ru and CO's barrier to burning among O on Rh (with 0.44 of a layer, against the measured 0.5), and the mean absolute error was 0.18 eV (20% of the mean size) in rev-vdW-DF2, 0.33 (37%) in r²SCAN+rVV10, 0.18 (21%) in optB88-vdW and 0.27 (30%) in RPBE. These are too few for a pass.", "A lower arrangement may exist. A fragment that is no step's reactant has seldom had such a start.", "Of 161 random states and tops on covered faces, a search twice as long from another seed found one lower by over 0.1 eV for 29 (18%), by 1.12 eV at most, and only a higher one for 25. It found one for 1 of the 2 that had none.", "In 14 random cases with no spin in the narrower cells, VASP's r²SCAN+rVV10 gave the saddles' heights over their two ends within 0.008 eV of this program's on average (1.0% of their mean size), and 0.04 eV at worst."], "outcome": "The top is a saddle that was converged on DFT's forces, with a negative curvature along its mode. DFT relaxations from its two sides gave the structures before and after it. Those could stop at 0.05 eV/Å, so either may be a shelf and no true minimum.", "top_above_the_reactants_eV": {"covered": {"rev-vdW-DF2": 0.77, "r²SCAN+rVV10": 0.73, "RPBE": 1.14}, "clean": {"rev-vdW-DF2": 0.6, "r²SCAN+rVV10": 0.57, "optB88-vdW": 0.71, "RPBE": 0.86}}, "top_above_the_free_molecule_eV": {"covered": {"rev-vdW-DF2": -0.04, "r²SCAN+rVV10": -0.23, "optB88-vdW": -0.04, "RPBE": 1.27, "range": "1.50 eV, 380% of their mean size (0.19 eV without RPBE)", "signs": "differ, but only by RPBE's"}, "clean": {"rev-vdW-DF2": -0.31, "r²SCAN+rVV10": -0.54, "optB88-vdW": -0.25, "RPBE": 0.84}}, "rise_of_the_top_from_the_clean_face_eV": {"rev-vdW-DF2": 0.27, "r²SCAN+rVV10": 0.31, "optB88-vdW": 0.22, "RPBE": 0.43, "range": "0.21 eV, 68% of their mean size (0.09 eV without RPBE)", "signs": "agree"}, "rates": {"about": "By transition-state theory, at kT/h over the highest in free energy of the top and the two sides, with no tunnelling, diffusion or count of equivalent paths. Where two fragments meet, a constant is per site, and is to be multiplied by both coverages. The adsorbate's atoms vibrate harmonically on a rigid slab, with imaginary modes and those under 50 cm⁻¹ raised to that, which understates the entropy of what is loosely bound. They leave out the layer's own vibrations and the entropy of its arrangements. The products apart have no energy here, so no rise to them is counted.", "°C": [200, 300, 400], "forward": {"rev-vdW-DF2_zero_point_change_to_the_top_eV": -0.18, "rev-vdW-DF2_prefactor_over_the_top_at_300_°C_per_s": "7.4e+11", "log10_rate_constant_per_s": {"rev-vdW-DF2": [5.5, 6.7, 7.5], "r²SCAN+rVV10": [6.0, 7.0, 7.8], "optB88-vdW": [5.3, 6.4, 7.3], "RPBE": [1.6, 3.5, 4.7], "range": [4.4, 3.5, 3.1], "range_without_RPBE": [0.7, 0.6, 0.5]}}, "from_the_gas": {"about": "Of an ideal gas that is trapped at every collision, and then either leaves or takes this step, on 15 sites a nm². It assumes a free way to where the path begins, which may be a ready hole in the layer, so the real chance may be orders of magnitude lower.", "collisions_per_site_and_s_at_10_Pa": [10000.0, 9500.0, 8700.0], "log10_chance_per_collision_if_the_way_in_is_free": {"rev-vdW-DF2": [-2.9, -3.1, -3.3], "r²SCAN+rVV10": [-1.0, -1.5, -1.9], "optB88-vdW": [-3.0, -3.2, -3.3], "RPBE": [-16.9, -14.7, -13.1], "range": [15.9, 13.2, 11.2], "range_without_RPBE": [2.0, 1.7, 1.4]}}}, "in_rev-vdW-DF2": {"apart": {"CH3CH(CH3)OH*": "O to 1 Ru", "H*": "H to 3 Ru"}, "along_the_path": {"before": {"eV_against_the_top_on_the_structures_mesh": -0.62, "parting_C1–H4_Å": 1.11, "bonded": "O to 1 Ru"}, "top": {"eV_against_the_top_on_the_structures_mesh": 0.0, "parting_C1–H4_Å": 1.53, "bonded": "C to 1 Ru; H to 1 Ru; O to 1 Ru"}, "after": {"eV_against_the_top_on_the_structures_mesh": -0.61, "parting_C1–H4_Å": 2.53, "bonded": "C to 1 Ru; H to 3 Ru; O to 1 Ru"}}, "at_the_top": {"bonds_to_the_slab_Å": {"C1–Ru(s)": [2.33], "H4–Ru(s)": [1.72], "O11–Ru(s)": [2.31]}, "own_bonds_Å": {"C1–C5": 1.52, "C5–C7": 1.51, "C5–O11": 1.47}, "bader_charge_e": -0.2, "bader_charges_e": {"C1": -0.17, "C5": 0.45, "C7": 0.02, "O11": -1.04}, "work_function_eV": {"the_layer_alone": 4.05, "with_it": 3.7}, "wavenumbers_cm-1": "1016i 75 96 112 127 194 232 317 357 364 407 547 589 727 784 894 944 985 1058 1105 1122 1213 1271 1336 1363 1385 1409 1428 1644 2855 2876 2934 2979 2984 3024 3319", "to_the_nearest_spectators_Å": ["H12–H(l) 2.51", "H9–H(l) 2.53"], "structure_Å": "C1 0.00 0.00 2.28; H2 1.08 0.23 2.30; H3 -0.13 -0.96 2.80; H4 -0.95 -0.52 1.19; C5 -0.81 1.09 2.97; H6 -0.29 1.36 3.91; C7 -2.24 0.70 3.29; H8 -2.81 0.47 2.37; H9 -2.75 1.52 3.82; H10 -2.25 -0.20 3.93; O11 -0.87 2.32 2.19; H12 0.05 2.65 2.05; Ru(s) 0.14 -0.02 -0.04; Ru(s) -1.24 2.31 -0.09; H(l) -0.49 5.11 2.11; H(l) -4.87 2.32 2.69"}}, "notes": ["Some of the clean face's values are from a cell of another width.", "In RPBE the reactant lies above the free molecule at this structure, so barriers and rates from that state mean little there."], "doubts": ["The barrier to getting through the layer from the gas has no estimate here, and may be what limits this step."], "run_times": ["a search for a fragment's layers with the learned potential PET-MAD (212 atoms): 4,407 s on 16 vCPUs (AMD EPYC).", "anneals by molecular dynamics, and relaxations with a learned potential, and not DFT (132 atoms): 113 s on one shared H100.", "relaxations with a learned potential, and not DFT (132 atoms): 1 s on one shared H100.", "rev-vdW-DF2 relaxation of a slab in our DFT code, 4 runs (132 atoms): 158 to 423 s each on 16 vCPUs (AMD EPYC).", "a run of our DFT code that needed more memory (132 atoms): 815 s on 16 vCPUs (AMD EPYC).", "rev-vdW-DF2 single point on a slab in our DFT code, with a search for lower electronic states (132 atoms): 463 s on 32 vCPUs (AMD EPYC).", "a search for a fragment's poses with the learned potential PET-MAD (112 atoms): 652 s on 16 vCPUs (Intel Xeon).", "a search for a step's saddles with the learned potential PET-MAD, 2 runs (112 to 144 atoms): 778 to 2,004 s each on 16 vCPUs (AMD EPYC, Intel Xeon).", "a search for a fragment's poses among spectators with the learned potential PET-MAD (144 atoms): 1,086 s on 16 vCPUs (Intel Xeon).", "rev-vdW-DF2 search for a saddle and its ends in our DFT code, with the learned potential PET-MAD choosing the steps (144 atoms): 2,422 s on 16 vCPUs (AMD EPYC).", "r²SCAN+rVV10 single point on a slab in our DFT code, with a search for lower electronic states, 2 runs (132 to 144 atoms): 349 to 369 s each on 16 vCPUs (AMD EPYC).", "optB88-vdW single point on a slab in our DFT code, with a search for lower electronic states, 2 runs (132 to 144 atoms): 102 to 208 s each on 16 vCPUs (AMD EPYC, Intel Xeon).", "RPBE single point on a slab in our DFT code, with a search for lower electronic states, 2 runs (132 to 144 atoms): 103 to 155 s each on 16 vCPUs (AMD EPYC).", "rev-vdW-DF2 single point on a slab in our DFT code, with a search for lower electronic states, 2 runs (132 to 144 atoms): 83 to 3,067 s each on 16 vCPUs (AMD EPYC, Intel Xeon).", "rev-vdW-DF2 force constants of an adsorbate by finite differences in our DFT code, 2 runs (144 atoms): 4,153 to 5,003 s each on 16 vCPUs (Intel Xeon)."]}